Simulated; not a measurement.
{"formula": "Ag8InSn2", "space_group": "C2/m", "property": "relaxed structure and formation energy", "method": {"name": "r²SCAN", "program": "dft", "known_error": "On alloys and other crystals with few anions or none in our tests, it missed measured formation enthalpies by 0.05 eV per atom and volumes by 1.5% on average. Its competing phases and elements may have used any of our builds. Put on one zero, their energies agreed within 0.13 meV per atom in nine of ten, but about one magnetic run in fifty ended in another state."}, "notes": ["The values with spin–orbit coupling rest on a further run, with no atom moved. All the others leave it out.", "The hull is built from a list of measured and predicted phases of these elements, in the same method. Most of those were relaxed by a learned potential and then loosely by DFT, which in a few left the potential's cell as it was.", "In our tests the cohesive energies of 22 transition metals missed by 0.4 eV per atom on average, and a compound carries its elements' errors in proportion.", "The states at the Fermi level are averaged over about 0.1 eV.", "A label such as Ag1 counts that element's sites, in the structure's order.", "The formation energy is relative to fcc Ag, tetragonal In and grey Sn.", "Our list of phases has no other structure of this formula, so none was compared.", "r²SCAN puts grey tin, the reference for Sn, about 0.1 eV per atom too far below white tin, the metal (against the real difference in Mehl et al., arXiv:2010.07168). So a metal's formation energy can be about 0.1 eV too high for each Sn atom, as our fit to measured intermetallics also finds, with a wide scatter. That changes its energy above the hull only where elemental Sn is a competing phase."], "structure": {"cell": {"a": 7.131, "b": 13.06, "c": 5.214, "beta": 113.8}, "sites": [["Ag", "4g", 0, 0.2226, 0], ["Ag", "4i", 0.4257, 0, 0.2143], ["Ag", "8j", 0.2089, 0.1113, 0.7066], ["In", "2a", 0, 0, 0], ["Sn", "4h", 0, 0.3028, 0.5]], "relaxed_in": "r²SCAN", "before_relaxation": {"source": "a calculated one from the Alexandria database", "space_group": "C2/m", "cell": {"a": 7.823, "b": 13.379, "c": 5.13, "beta": 122.57}, "sites": [["Ag", "4g", 0, 0.213, 0], ["Ag", "4i", 0.4161, 0, 0.1854], ["Ag", "8j", 0.212, 0.1124, 0.6339], ["In", "2a", 0, 0, 0], ["Sn", "4h", 0, 0.3054, 0.5]]}}, "values": {"formation_energy_eV_per_atom": 0.094, "energy_above_hull_meV_per_atom": 118, "cohesive_energy_eV_per_atom": 2.8, "band_gap_eV": 0.0, "states_at_fermi_level_per_eV_per_atom": 0.29, "unenhanced_sommerfeld_coefficient_mJ_per_K2_per_mol_of_atoms": 0.69, "density_g_per_cm3": 9.08, "volume_Å3_per_atom": 20.19, "magnetic_order": "none", "formation_energy_with_spin_orbit_eV_per_atom": 0.095, "band_gap_with_spin_orbit_eV": 0.0, "states_at_fermi_level_with_spin_orbit_per_eV_per_atom": 0.29, "dimensions_of_bonding": 3, "is_polar": false, "nearest_neighbours_Å": {"Ag–Ag": 2.73, "Ag–In": 2.78, "Ag–Sn": 2.81}, "neighbours": {"Ag1": "4 Sn (2 at 2.81 and 2 at 3.48 Å), 1 In at 2.91 Å and 4 Ag (2 at 2.92 and 2 at 2.96 Å)", "Ag2": "6 Ag (1 at 2.73, 1 at 2.83 and 4 at 2.86 Å), 1 In at 2.78 Å and 2 Sn at 2.92 Å", "Ag3": "6 Ag at 2.86 to 2.96 Å, 2 Sn at 2.89 and 2.92 Å and 2 In at 2.92 and 3.67 Å", "In": "12 Ag (8 at 2.78 to 2.92 and 4 at 3.67 Å) [distorted cuboctahedron]", "Sn": "10 Ag (8 at 2.81 to 2.92 and 2 at 3.48 Å)"}, "shortest_distances_of_other_pairs_Å": {"Sn–Sn": 3.82}, "lowest_mixture_of_other_formulas": [{"formula": "Ag7In", "space_group": "Fm-3m", "share_of_atoms": 0.727, "formation_energy_eV_per_atom": -0.032, "structure_is_from": "Alexandria"}, {"formula": "Sn", "share_of_atoms": 0.182}, {"formula": "Ag", "share_of_atoms": 0.091}], "energy_above_that_mixture_meV_per_atom": 118}, "notes_on_the_results": {"notes": ["DFT reaches this structure both by itself and after a learned potential has taken the relaxation's first steps. No distortion of lower symmetry was looked for, except any that an order of spins or orbitals brings, so the crystal may be unstable against one.", "No lower state came from starting with parallel spins."]}, "run_times": {"relaxation_and_ground_state": ["The learned potential PET-MAD, first guess at the structure, which DFT may not use (11 atoms): 8 s on 4 vCPUs (AMD EPYC).", "r²SCAN single point, 3 runs (11 atoms): from 21 s (45 k-points, spin-polarised) to 26 s (48 k-points, spin-polarised) on 4 vCPUs (Intel Xeon), summing to 70 s.", "r²SCAN single point, 3 runs (11 atoms): from 8 s to 12 s (both of those: 175 k-points, spin-polarised, light settings) on 16 vCPUs (Intel Xeon), summing to 31 s.", "r²SCAN relaxation, 6 runs (11 atoms): from 7 s (72 k-points, 2 steps) to 35 s (420 k-points, 5 steps) on 16 vCPUs (Intel Xeon), summing to 2.0 min.", "r²SCAN single point with band energies (11 atoms, 192 k-points, bands at 331 k-points): 66 s on 16 vCPUs (Intel Xeon).", "r²SCAN single point with density of states (11 atoms, 90 k-points, 720-point k-mesh for the density of states): 21 s on 16 vCPUs (Intel Xeon).", "r²SCAN+SOC single point with density of states (11 atoms, 90 k-points, 720-point k-mesh for the density of states): 62 s on 16 vCPUs (Intel Xeon).", "Together these used 85 vCPU-minutes."]}}